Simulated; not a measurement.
{"formula": "LaCo3P2", "space_group": "C2/m", "property": "relaxed structure and formation energy", "method": {"name": "r²SCAN", "program": "dft", "known_error": "On magnetic metals in our tests, it missed measured formation enthalpies by 0.08 eV per atom and volumes by 2% on average. Its competing phases and elements may have used any of our builds. Put on one zero, their energies agreed within 0.13 meV per atom in nine of ten, but about one magnetic run in fifty ended in another state."}, "notes": ["A learned potential took the relaxation's first steps, and DFT finished it. No distortion of lower symmetry was looked for, except any that an order of spins or orbitals brings, so the crystal may be unstable against one.", "The hull is built from a list of measured and predicted phases of these elements, in the same method. Most of those were relaxed by a learned potential and then loosely by DFT, which in a few left the potential's cell as it was.", "In our tests the cohesive energies of 22 transition metals missed by 0.4 eV per atom on average, and a compound carries its elements' errors in proportion.", "The states at the Fermi level are averaged over about 0.1 eV.", "A label such as La1 counts that element's sites, in the structure's order.", "The formation energy is relative to double hcp La, ferromagnetic fcc Co (lower in r²SCAN than its usual form) and black P (measured enthalpies usually start from red P or else from white P, which lies higher).", "r²SCAN puts the magnetic metals Cr, Fe and Co too low in energy beside many of their compounds, so one that has been made can seem unstable, most of all where that element is among its competing phases. In our tests, the formation energies of CoSb, Co₂P, Zr₂Co, HfCo₂, FeGe, FeSi and Cr₃Si lay about 0.1 to 0.2 eV per atom above measured ones, but those of Pt's alloys with Cr or Fe (CrPt₃, FePt, FePt₃ and Fe₃Pt) lay about as far below.", "r²SCAN can give a metal moments that are too large, or that the real one lacks, and can choose the wrong order."], "values": {"formation_energy_eV_per_atom": -0.754, "energy_above_hull_meV_per_atom": 88, "cohesive_energy_eV_per_atom": 4.9, "band_gap_eV": 0.0, "states_at_fermi_level_per_eV_per_atom": 0.44, "unenhanced_sommerfeld_coefficient_mJ_per_K2_per_mol_of_atoms": 1.05, "density_g_per_cm3": 7.24, "volume_Å3_per_atom": 14.43, "magnetic_order": "ferrimagnetic", "kind_of_order_is_decided_in_this_method": true, "net_moment_μB_per_formula_unit": 0.24, "dimensions_of_bonding": 3, "is_polar": false, "nearest_neighbours_Å": {"Co–P": 2.17, "La–P": 2.95}, "neighbours": {"La1": "6 P (4 at 3.00 and 2 at 3.06 Å), 10 Co (4 at 3.18, 2 at 3.19 and 4 at 3.51 Å) and 4 La (2 at 3.70 and 2 at 3.99 Å) [LaP₆ octahedron, angles 76 to 104°]", "La2": "6 P (2 at 2.95, 2 at 2.96 and 2 at 3.07 Å), 11 Co at 3.05 to 3.39 Å and 3 La (2 at 3.70 and 1 at 3.99 Å) [LaP₆ trigonal prism; 1 more P at 3.80 Å]", "Co1": "4 P (2 at 2.33 and 2 at 2.36 Å), 4 Co at 2.61 Å and 4 La at 3.20 Å", "Co2 and Co3": "4 P at 2.19 to 2.36 Å, 5 Co at 2.43 to 2.64 Å and 3 La at 3.05 to 3.28 Å [more P from 3.18 Å]", "Co4": "4 P (1 at 2.29, 2 at 2.40 and 1 at 3.13 Å), 3 Co (2 at 2.55 and 1 at 2.57 Å) and 5 La (2 at 3.16, 1 at 3.39 and 2 at 3.51 Å)", "Co5": "4 P (1 at 2.17, 2 at 2.27 and 1 at 2.29 Å), 5 Co (1 at 2.57, 2 at 2.63 and 2 at 2.64 Å) and 3 La (2 at 3.18 and 1 at 3.24 Å)", "P1": "6 Co at 2.27 to 2.40 Å and 3 La (1 at 3.06 and 2 at 3.07 Å)", "P2": "7 Co at 2.17 to 2.36 Å and 2 La at 2.95 Å", "P3": "5 Co (4 at 2.22 to 2.33 and 1 at 3.13 Å) and 4 La (2 at 2.96 and 2 at 3.00 Å)"}, "lowest_mixture_of_other_formulas": [{"formula": "LaCo5P3", "space_group": "Cmcm", "share_of_atoms": 0.75, "formation_energy_eV_per_atom": -0.718, "structure_is_from": "the Materials Project"}, {"formula": "LaP", "space_group": "Fm-3m", "share_of_atoms": 0.167, "formation_energy_eV_per_atom": -1.823, "structure_is_from": "the Materials Project"}, {"formula": "Co", "share_of_atoms": 0.083}], "energy_above_that_mixture_meV_per_atom": 88}, "structure": {"cell": {"a": 15.381, "b": 3.702, "c": 9.373, "beta": 103.2}, "sites": [["La", "2a", 0, 0, 0], ["La", "4i", 0.1483, 0, 0.7019], ["Co", "2d", 0, 0.5, 0.5], ["Co", "4i", 0.0589, 0, 0.3496], ["Co", "4i", 0.221, 0, 0.4007], ["Co", "4i", 0.3086, 0, 0.0178], ["Co", "4i", 0.3643, 0, 0.779], ["P", "4i", 0.1992, 0, 0.1477], ["P", "4i", 0.3551, 0, 0.5443], ["P", "4i", 0.4917, 0, 0.2484]], "relaxed_in": "r²SCAN", "before_relaxation": {"source": "a calculated one from the Alexandria database", "space_group": "C2/m", "cell": {"a": 15.394, "b": 3.722, "c": 9.278, "beta": 104.68}, "sites": [["La", "2a", 0, 0, 0], ["La", "4i", 0.1527, 0, 0.7083], ["Co", "2d", 0, 0.5, 0.5], ["Co", "4i", 0.0561, 0, 0.348], ["Co", "4i", 0.2198, 0, 0.3971], ["Co", "4i", 0.3131, 0, 0.0179], ["Co", "4i", 0.3675, 0, 0.7811], ["P", "4i", 0.1979, 0, 0.1317], ["P", "4i", 0.3561, 0, 0.5432], ["P", "4i", 0.4854, 0, 0.2444]]}}, "notes_on_the_results": {"notes": ["Through its 6 P, La1 shares edges with 4 La and 10 Co, and corners with 8 La (La–P–La 132 to 142°) and 12 Co. Through its 6 P, La2 shares faces with 2 La, edges with 1 La and 11 Co, and corners with 4 La (La–P–La 132 to 142°) and 14 Co. Through its 4 P, each Co shares edges with 3 to 5 La and 3 to 7 Co, and corners with 3 to 6 La and 6 to 13 Co (Co–P–Co 101 to 150°).", "Another structure of this formula, one built by analogy with a form of PrCo₃P₂, in space group Pmmn, lies 15 meV per atom below the crystal. That structure has a formation energy of −0.769 eV per atom and 14.0 Å³ per atom, and is listed with 36 atoms in its primitive cell. On its own mesh of k-points, that structure's gap is zero in r²SCAN (a full calculation may find another magnetic order, and a gap that differs by about 1 eV)."]}, "run_times": {"relaxation_and_ground_state": ["The learned potential PET-OMat, first guess at the structure, which DFT may not use (18 atoms): 9 s on 4 vCPUs (Intel Xeon).", "r²SCAN single point (18 atoms, 36 k-points, spin-polarised): 17 min on 4 vCPUs (Intel Xeon).", "r²SCAN relaxation, 4 runs: from 29 s (18 atoms, 160 k-points, 7 steps) to 1.9 min (36 atoms, 80 k-points, spin-polarised, 6 steps) on 16 vCPUs (Intel Xeon), summing to 5.5 min.", "r²SCAN single point, 79 runs: from 10 s (18 atoms, 192 k-points, light settings) to 3.5 min (36 atoms, 240 k-points, spin-polarised) on 16 vCPUs, summing to 96 min.", "r²SCAN single point with band energies (18 atoms, 480 k-points, bands at 277 k-points, spin-polarised): 2.0 min on 16 vCPUs (Intel Xeon).", "Together these used 29 vCPU-hours."]}}